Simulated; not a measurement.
{"material": "amorphous SiO₂/largely crystalline HfO₂ with an oxide layer of 75% Y and 25% Ge", "family": "dipole layers between amorphous silica and largely crystalline hafnia", "design": {"dopant": "Y", "codopant": "Ge", "share": 25}, "added_cations_1e14_per_cm2": {"Ge": 1.81, "Y": 5.44}, "method": "Learned potentials made this structure. NEP89 quenched the two films, and PET-MAD relaxed them, and then, with every mass set to 25 u, melted the middle of the stack at 5000 K, held it at 3200 K for 4.5 ps, cooled it to 1400 K in 9 ps and then to 100 K, and relaxed it. r²SCAN at 500 eV (PAW, Γ point, dipole correction) then relaxed it for up to 12 steps, towards 0.12 eV/Å. Atoms tagged 0 stayed where the potentials put them, and those tagged 2 moved as one body. The undoped stacks' and crystalline oxides' values were calculated beforehand in the DFT code, with the same PAW files. A threshold shift is the vacuum step of a blank, which is the same stack with a layer of HfO₂, less this stack's.", "check_against_measurements": "This method missed its check: for six elements, differences between mean shifts were 0.32 V off, where 0.25 was allowed and predicting no change gives 0.44. That supports a large change's direction, and not its size. The other quantities are unchecked. No measured shift was compared for Ge. Measured with Y alone, in other stacks: −0.14 V for 0.1 nm of its oxide, and −0.22 V for 0.7 nm (Zheng et al., IEEE Transactions on Electron Devices, 2022).", "limits": "There is no silicon channel, gate metal or fixed charge, and the layer was put at the interface by hand. The potentials have no explicit long-range electrostatics. PET-MAD's energies favour large dipoles more than r²SCAN's do, so it probably exaggerates differences between layers. The slab's free faces can set its gap. The melt's height is fixed by an assumed volume for each oxide, which the added thickness mostly repeats.", "note": "This is one small glass. Its step scatters from glass to glass by 0.6 to 1.2 V, depending on the layer, so only the mean of many is a prediction. A state's shares are as the DFT code divides it among the atoms, and another division would give other shares.", "zero_of_the_shifts": "The blank only adds HfO₂ to HfO₂, which should shift nothing, yet its vacuum step lies 0.26 ± 0.05 V from that of the stack with no layer, for an unknown cause. So the zero of these shifts is unsure by about that much, and those from the blank were mostly more negative than the measured ones.", "threshold_shift_of_all_cells_V": {"mean": -0.322, "standard_error": 0.075, "cells": 128, "mean_from_the_stack_with_no_layer": -0.057}, "r2SCAN": {"vacuum_step_hafnia_less_silica_eV": -0.768, "slab_gap_eV": 4.204, "highest_filled_state_shares": {"Si": 0.0, "O": 0.95, "Hf": 0.05, "Y": 0.0, "Ge": 0.0}, "lowest_empty_state_shares": {"Si": 0.06, "O": 0.65, "Hf": 0.05, "Y": 0.14, "Ge": 0.1}, "threshold_shift_V": -0.628, "largest_force_left_eV_per_angstrom": 0.421, "dopants": {"Ge": {"effective_coordination_number": 3.93, "oxygen_bond_angstrom": 1.762, "share_of_its_oxygens_on_Si": 0.5, "share_of_its_oxygens_on_Hf": 0.12}, "Y": {"effective_coordination_number": 4.84, "oxygen_bond_angstrom": 2.249, "share_of_its_oxygens_on_Si": 0.45, "share_of_its_oxygens_on_Hf": 0.5}}, "Si_O_Si_bridges": 41, "oxygens_on_one_Si": 14, "O_O_bonds": 0}, "structure_from_the_learned_potentials": {"cell_angstrom": [10.5, 10.5, 29.0], "elements": "Si O O Si O O O O O O O O O O Si O O O O Si O Si O Si O O O Si O O Si O Si Si O O O O O Si O O Si Si Si Si Si O O O O O O Si Si O O O Si Si Si Si O O O O O O Si Si O O O O Hf O O Hf Hf O O Hf O O O O O Hf Hf O O Hf Hf O O Hf O O O O O Hf O O O Hf Hf Hf O O Hf O O O Hf O O O O O O O O Hf O Hf Hf Hf Hf O O O O O O O O Hf Hf Hf Hf O O O Y Ge O O Y O O O O Ge Y O O O Y O O Y Y O O", "tags": "100111110011010010000000101011011001100100010100000110010011110011111001221221222221111112221121211121212221121212221122112211212111221212221111111111111111111111111", "positions_angstrom": [[5.329, 5.296, 9.837], [6.033, 1.217, 6.235], [3.886, 8.082, 8.551], [3.16, 5.891, 11.703], [1.405, 10.286, 10.511], [9.376, 6.153, 11.79], [7.325, 1.853, 10.344], [5.551, 3.753, 10.341], [4.447, 2.524, 7.962], [1.002, 2.716, 5.198], [4.013, 4.988, 12.748], [5.402, 1.47, 11.913], [8.086, 0.843, 7.921], [1.638, 7.803, 9.783], [3.244, 1.565, 8.491], [6.092, 9.52, 7.767], [1.586, 5.536, 11.742], [9.304, 9.105, 7.97], [6.905, 5.936, 5.964], [1.547, 9.244, 5.802], [5.449, 5.414, 8.214], [9.769, 4.477, 8.431], [0.288, 3.91, 7.331], [2.596, 6.413, 5.925], [3.373, 0.035, 12.034], [10.462, 9.365, 5.523], [9.571, 0.679, 9.797], [6.982, 0.121, 6.937], [3.319, 7.434, 12.262], [3.798, 5.711, 10.227], [2.14, 1.703, 5.813], [4.423, 2.667, 16.065], [2.336, 8.024, 13.442], [4.805, 9.402, 8.738], [7.857, 9.764, 5.869], [8.858, 3.195, 8.817], [1.09, 8.514, 12.481], [8.753, 5.523, 7.741], [1.642, 5.239, 5.327], [2.288, 0.924, 11.222], [5.622, 3.816, 6.062], [9.032, 7.354, 5.906], [8.516, 5.862, 6.177], [8.465, 1.722, 9.231], [4.952, 2.414, 6.411], [9.567, 1.473, 15.759], [9.152, 8.893, 6.334], [4.192, 6.049, 5.906], [2.104, 0.169, 5.261], [2.278, 7.878, 5.22], [9.487, 4.816, 5.316], [2.882, 1.86, 10.029], [9.895, 8.691, 10.54], [5.515, 5.344, 6.578], [2.284, 7.912, 8.302], [5.124, 9.704, 10.28], [2.138, 6.531, 7.48], [2.01, 1.713, 7.449], [9.051, 9.652, 9.47], [0.972, 8.785, 10.891], [0.034, 5.122, 11.455], [6.311, 2.674, 11.273], [3.814, 0.082, 8.329], [1.738, 9.137, 7.406], [10.485, 4.876, 9.819], [8.165, 2.225, 15.658], [6.347, 6.186, 10.761], [9.375, 10.406, 16.227], [4.937, 10.412, 11.699], [0.465, 4.179, 5.74], [3.65, 2.209, 5.464], [2.841, 9.163, 14.506], [7.242, 10.046, 23.735], [1.994, 3.034, 23.753], [7.431, 8.143, 19.736], [1.994, 10.039, 23.741], [4.437, 6.531, 23.802], [2.251, 8.323, 19.7], [5.866, 3.035, 22.261], [9.681, 3.038, 23.799], [7.241, 3.042, 23.729], [0.621, 10.04, 22.269], [9.683, 6.542, 23.793], [0.76, 4.853, 18.075], [8.527, 3.152, 20.022], [9.292, 1.098, 18.836], [3.465, 6.334, 16.745], [4.914, 2.875, 18.055], [7.344, 4.795, 19.583], [1.994, 6.542, 23.751], [4.437, 3.029, 23.797], [0.623, 3.041, 22.278], [2.031, 4.872, 19.674], [6.025, 3.012, 20.004], [10.006, 4.789, 21.983], [4.833, 10.106, 18.581], [2.03, 8.287, 21.789], [0.825, 9.8, 19.918], [6.466, 10.036, 20.069], [6.875, 3.374, 12.62], [7.278, 8.289, 21.784], [9.968, 6.447, 18.18], [10.005, 8.291, 21.977], [0.866, 6.612, 20.125], [2.033, 4.792, 21.796], [8.536, 8.29, 23.366], [3.286, 1.282, 23.374], [7.477, 1.422, 19.712], [6.24, 8.21, 18.058], [7.28, 4.797, 21.78], [0.012, 10.085, 18.111], [4.437, 10.032, 23.799], [7.296, 7.535, 13.467], [9.683, 10.04, 23.792], [8.533, 1.29, 23.363], [7.277, 1.29, 21.777], [0.813, 3.234, 20.106], [6.087, 6.556, 20.09], [10.005, 1.293, 21.979], [4.75, 1.283, 21.978], [1.613, 10.137, 16.787], [3.675, 1.157, 18.056], [4.755, 4.786, 21.986], [3.286, 8.281, 23.375], [5.87, 4.849, 18.066], [4.81, 6.613, 18.207], [8.533, 4.789, 23.366], [2.392, 8.166, 16.272], [5.868, 10.035, 22.267], [3.73, 9.642, 20.074], [0.181, 2.071, 16.905], [1.015, 7.942, 17.855], [2.03, 1.294, 21.789], [4.754, 8.283, 21.984], [8.602, 6.499, 19.722], [7.243, 6.541, 23.745], [8.744, 4.64, 18.067], [0.624, 6.54, 22.274], [5.872, 6.536, 22.272], [3.289, 4.783, 23.379], [10.016, 3.157, 18.606], [5.786, 4.474, 14.857], [6.215, 9.49, 15.41], [4.918, 7.011, 14.421], [7.97, 8.706, 16.423], [0.814, 2.824, 13.468], [1.593, 1.87, 12.267], [10.296, 3.846, 12.492], [6.287, 2.485, 14.666], [7.614, 9.284, 10.011], [3.338, 3.836, 18.64], [1.966, 6.884, 14.584], [9.161, 6.991, 16.516], [5.858, 8.419, 14.1], [6.225, 5.518, 13.096], [10.43, 1.584, 14.376], [3.394, 6.536, 19.584], [3.713, 8.594, 17.763], [2.387, 1.614, 16.276], [5.734, 9.518, 12.739], [6.272, 1.217, 18.104], [7.943, 7.66, 11.346], [3.592, 5.053, 14.961], [1.996, 3.346, 14.655], [8.91, 8.851, 18.506]]}, "structure_after_r2SCAN": {"cell_angstrom": [10.5, 10.5, 29.0], "elements": "Si O O Si O O O O O O O O O O Si O O O O Si O Si O Si O O O Si O O Si O Si Si O O O O O Si O O Si Si Si Si Si O O O O O O Si Si O O O Si Si Si Si O O O O O O Si Si O O O O Hf O O Hf Hf O O Hf O O O O O Hf Hf O O Hf Hf O O Hf O O O O O Hf O O O Hf Hf Hf O O Hf O O O Hf O O O O O O O O Hf O Hf Hf Hf Hf O O O O O O O O Hf Hf Hf Hf O O O Y Ge O O Y O O O O Ge Y O O O Y O O Y Y O O", "tags": "100111110011010010000000101011011001100100010100000110010011110011111001221221222221111112221121211121212221121212221122112211212111221212221111111111111111111111111", "positions_angstrom": [[5.297, 5.234, 9.82], [6.033, 1.217, 6.235], [3.886, 8.082, 8.551], [3.07, 5.645, 11.589], [1.548, 10.144, 10.226], [9.316, 6.164, 11.866], [7.348, 1.787, 10.348], [5.6, 3.686, 10.248], [4.447, 2.524, 7.962], [1.002, 2.716, 5.198], [3.915, 4.726, 12.622], [5.432, 1.462, 11.946], [8.086, 0.843, 7.921], [1.571, 7.664, 9.725], [3.244, 1.565, 8.491], [6.092, 9.52, 7.767], [1.498, 5.348, 11.703], [9.304, 9.105, 7.97], [6.905, 5.936, 5.964], [1.547, 9.244, 5.802], [5.449, 5.414, 8.214], [9.769, 4.477, 8.431], [0.288, 3.91, 7.331], [2.596, 6.413, 5.925], [3.22, 0.254, 12.075], [10.462, 9.365, 5.523], [9.543, 0.596, 9.807], [6.982, 0.121, 6.937], [3.333, 7.216, 12.042], [3.71, 5.478, 10.118], [2.14, 1.703, 5.813], [4.242, 2.101, 15.53], [2.352, 7.837, 13.185], [4.805, 9.402, 8.738], [7.857, 9.764, 5.869], [8.896, 3.159, 8.825], [1.195, 8.59, 12.332], [8.753, 5.523, 7.741], [1.642, 5.239, 5.327], [2.147, 0.89, 11.038], [5.622, 3.816, 6.062], [9.032, 7.354, 5.906], [8.516, 5.862, 6.177], [8.492, 1.689, 9.234], [4.952, 2.414, 6.411], [9.361, 0.788, 15.343], [9.152, 8.893, 6.334], [4.192, 6.049, 5.906], [2.104, 0.169, 5.261], [2.278, 7.878, 5.22], [9.487, 4.816, 5.316], [2.878, 1.898, 10.008], [9.865, 8.654, 10.55], [5.515, 5.344, 6.578], [2.284, 7.912, 8.302], [5.018, 9.722, 10.338], [2.138, 6.531, 7.48], [2.01, 1.713, 7.449], [8.996, 9.579, 9.484], [0.959, 8.741, 10.751], [-0.092, 5.067, 11.487], [6.34, 2.655, 11.231], [3.814, 0.082, 8.329], [1.738, 9.137, 7.406], [10.372, 4.918, 9.844], [8.028, 1.668, 15.505], [6.223, 6.154, 10.818], [9.138, 9.696, 15.655], [4.789, 10.46, 11.748], [0.465, 4.179, 5.74], [3.65, 2.209, 5.464], [3.09, 8.854, 14.273], [7.001, 9.289, 23.204], [1.753, 2.278, 23.221], [7.245, 7.367, 19.196], [1.754, 9.282, 23.209], [4.197, 5.775, 23.27], [2.133, 7.621, 19.234], [5.626, 2.278, 21.729], [9.441, 2.282, 23.267], [7.001, 2.285, 23.197], [0.381, 9.283, 21.737], [9.442, 5.785, 23.261], [0.555, 4.103, 17.533], [8.331, 2.409, 19.467], [9.094, 0.339, 18.31], [3.078, 5.434, 16.384], [4.677, 2.12, 17.616], [7.135, 4.034, 19.06], [1.753, 5.785, 23.219], [4.197, 2.273, 23.265], [0.383, 2.284, 21.746], [1.788, 4.142, 19.164], [5.811, 2.261, 19.516], [9.766, 4.032, 21.452], [4.832, 9.34, 17.816], [1.79, 7.53, 21.257], [0.643, 9.07, 19.415], [6.324, 9.27, 19.445], [6.906, 3.384, 12.543], [7.038, 7.532, 21.252], [9.76, 5.7, 17.697], [9.764, 7.534, 21.446], [0.604, 5.832, 19.619], [1.792, 4.035, 21.264], [8.296, 7.533, 22.834], [3.045, 0.525, 22.842], [7.293, 0.684, 19.203], [6.159, 7.279, 17.482], [7.039, 4.04, 21.248], [-0.2, 9.334, 17.635], [4.196, 9.275, 23.268], [6.949, 7.584, 13.621], [9.442, 9.283, 23.26], [8.292, 0.533, 22.831], [7.036, 0.533, 21.246], [0.556, 2.499, 19.571], [5.853, 5.793, 19.564], [9.765, 0.536, 21.447], [4.51, 0.526, 21.446], [1.374, 9.303, 16.279], [3.558, 0.335, 17.321], [4.515, 4.029, 21.454], [3.045, 7.525, 22.843], [5.646, 4.043, 17.564], [4.599, 5.826, 17.716], [8.293, 4.032, 22.834], [2.19, 7.382, 15.951], [5.627, 9.279, 21.735], [3.648, 8.902, 19.365], [0.098, 1.233, 16.398], [0.871, 7.168, 17.459], [1.789, 0.538, 21.258], [4.513, 7.526, 21.452], [8.385, 5.726, 19.23], [7.003, 5.784, 23.213], [8.538, 3.92, 17.543], [0.384, 5.783, 21.742], [5.632, 5.779, 21.74], [3.048, 4.026, 22.848], [9.821, 2.412, 18.036], [5.609, 4.144, 14.747], [5.726, 9.213, 15.632], [4.65, 6.747, 14.464], [7.772, 7.938, 15.809], [0.414, 2.415, 13.177], [1.002, 1.693, 11.734], [10.08, 3.764, 12.462], [6.27, 2.19, 14.405], [7.563, 9.171, 10.028], [3.13, 3.0, 18.307], [1.724, 6.68, 14.123], [9.016, 6.271, 15.993], [5.23, 8.364, 14.202], [6.026, 5.449, 13.181], [9.976, 1.083, 13.844], [3.179, 5.797, 19.114], [3.662, 7.732, 17.206], [2.357, 0.617, 15.545], [5.428, 9.588, 12.922], [6.112, 0.576, 17.598], [7.823, 7.624, 11.474], [3.393, 4.14, 14.726], [1.744, 2.606, 14.283], [8.75, 8.064, 17.972]]}, "run_times": ["melt and quench of 2 cells with the learned potential PET-MAD, 64 runs (165 atoms): 2,286 to 6,324 s each on 4 vCPUs (AMD EPYC, Intel Xeon).", "r²SCAN relaxation, 128 runs (165 atoms): 93 to 1,275 s each on 16 vCPUs (AMD EPYC, Intel Xeon).", "HSE06 single point, 4 runs (165 atoms): 415 to 929 s each on 16 vCPUs (AMD EPYC, Intel Xeon)."]}